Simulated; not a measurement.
{"formula": "Y", "space_group": "P6_3/mmc", "property": "a first look at the mean thermal expansion and, from orthorhombic up, each axis's", "method": {"name": "quasi-harmonic phonons in a learned potential, starting from the crystal as relaxed in r²SCAN", "program": "the learned potential PET-OMat", "settings": {"potential": "PET-OMat"}, "run_in": "PET-OMat", "by_quantity": ["bulk modulus: PET-OMat, Reuss's bound at 300 K, on a structure that the potential relaxed and DFT didn't", "Grüneisen parameter: PET-OMat, quasi-harmonic to first order, on a structure that the potential relaxed and DFT didn't, at 300 K", "heat capacity: PET-OMat, quasi-harmonic to first order, at constant pressure, on a structure that the potential relaxed and DFT didn't, at 300 K", "linear thermal expansion: PET-OMat, quasi-harmonic to first order, on a structure that the potential relaxed and DFT didn't, at 300 K; a mean over directions"], "in_general": "The potential, not DFT, relaxes the crystal, whose phonons are calculated with it pulled and pushed. Grüneisen's relation gives the expansion, at the volume of 0 K. A potential's phonons can change erratically with strain. Which axis expands most is often wrong. The potential gives the forces and stresses. Our own scripts relax the crystal and take its compliance and force constants by finite differences, phonopy interpolates those, and the scripts sum over the modes.", "caveats": ["This first-order formula was chosen here over the full quasi-harmonic one because it matched measured expansions better, and this crystal may have been among those compared."]}, "values": {"mean_linear_thermal_expansion_at_300_K_by_a_learned_potential_in_10⁻⁶/K": 7.7, "mean_linear_thermal_expansion_from_300_to_1000_K_by_a_learned_potential_in_10⁻⁶/K": null, "mean_Grüneisen_parameter_at_300_K_by_a_learned_potential": 0.65, "thermal_pressure_coefficient_at_300_K_by_a_learned_potential_in_MPa/K": 0.8, "Reuss_bulk_modulus_at_300_K_by_a_learned_potential_in_GPa": "34.3 (and 34.9 at 0 K without vibrations)", "heat_capacity_at_constant_pressure_at_300_K_by_a_learned_potential_in_J/(K·mol_of_atoms)": 24.6, "thermal_expansion_along_a_at_300_K_by_a_learned_potential_in_10⁻⁶/K": -5.5, "thermal_expansion_along_b_at_300_K_by_a_learned_potential_in_10⁻⁶/K": -5.5, "thermal_expansion_along_c_at_300_K_by_a_learned_potential_in_10⁻⁶/K": 34.0}, "structure": {"cell": {"a": 3.641, "c": 5.879}, "sites": [["Y", "2c", "1/3", "2/3", 0.25]], "relaxed_in": "r²SCAN", "starting_structure": "a measured one from the Crystallography Open Database"}, "notes_on_the_results": {"notes": ["Thermal expansion, quasi-harmonic to first order, in the learned potential PET-OMat, which learned PBE. The potential itself relaxed the crystal, to 32.81 Å³ per atom, and every value here is for that structure, which DFT didn't relax. The phonons are on a dense mesh, with the crystal pulled and pushed a little. The axes are those of its cell in P6_3/mmc, with a = 3.65 and c = 5.67 Å. The values along them are very unsure: the length of our pulls alone can part two equivalent directions by 10 × 10⁻⁶/K, as it did when hcp Zr was treated as orthorhombic. It leaves out electrons, spins, defects, melting and other changes of phase, and any anharmonicity beyond the modes' shift with strain. PET-OMat takes no spins as input, and learned mostly from parallel ones.", "At 300 K the mean linear coefficient is 7.7 × 10⁻⁶/K: −5.5 across c and 34.0 along c. The mean coefficient is 6.3 at 100 K, 7.4 at 200 K, 7.8 at 400 K and 7.8 at 500 K. By 700 K its length along an axis has changed by over 1.7%, beyond which this first-order theory isn't trusted. At face value, and if the crystal stays solid, it gives an average of 7.8 from 300 to 1000 K, which isn't counted as a result. The modes and the stiffness are kept as at 0 K, so a real crystal's coefficient usually rises further when hot.", "At 300 K the coefficient is the mean Grüneisen parameter, 0.65, times the heat capacity, 1.23 J/(K cm³), over three times the bulk modulus, 34.8 GPa by Reuss's bound, all at the volume that zero-point motion gives at 0 K. The first two multiply to the thermal pressure coefficient, by which the pressure rises at fixed volume: 0.80 MPa/K.", "The lowest third of the modes, at 63 cm⁻¹ on average, have a Grüneisen parameter of 0.13, and add 0.5 × 10⁻⁶/K to the mean coefficient. For the middle third (99 cm⁻¹) those are 0.66 and 2.6, and for the highest (126 cm⁻¹) 1.16 and 4.5.", "If the cell were held, the thermal pressure would grow by 0.34 across c and 1.85 along c, in MPa/K. The compliances that turn that into strain, at the volume of 0 K, are S₁₁ + S₁₂ = 15.9, S₁₃ = −5.89 and S₃₃ = 20.5 per TPa.", "Zero-point motion changes the static crystal's volume by +0.19%, and warming to 300 K by a further +0.54%. That takes the bulk modulus from the static crystal's 34.9 GPa to 34.3. The heat capacity at 300 K is 24.5 J/(K·mol of atoms) at constant volume, and 24.6 at constant pressure."], "on_the_method": {"caveats": ["The phonons are on a dense mesh, with the crystal pulled and pushed a little. The axes are those of its cell in P6_3/mmc, with a = 3.65 and c = 5.67 Å. The values along them are very unsure: the length of our pulls alone can part two equivalent directions by 10 × 10⁻⁶/K, as it did when hcp Zr was treated as orthorhombic. It leaves out electrons, spins, defects, melting and other changes of phase, and any anharmonicity beyond the modes' shift with strain."]}}, "run_times": {"this_calculation": ["The learned potential PET-OMat, relaxation (2 atoms): 9 s on 4 vCPUs (AMD EPYC).", "The learned potential PET-OMat, relaxation, and quasi-harmonic phonons in supercells (2-atom unit cell): 22 s on 4 vCPUs (AMD EPYC).", "Together these used 2.1 vCPU-minutes."]}}